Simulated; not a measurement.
{"formula": "C10H14ClN3O2", "space_group": "Cc", "property": "electric field gradients and quadrupole couplings", "method": {"name": "r²SCAN+rVV10", "program": "dft", "known_error": "In our tests on 74 crystals, 83 quadrupole couplings of various elements lay typically 10% from the measured ones, and within 25% four times in five, though small ones can be far off."}, "notes": ["The gradients are for atoms at rest. Vzz is the tensor's principal value of largest size. A coupling is the size of eQVzz/h, for the isotope's tabulated quadrupole moment Q (Stone, IAEA, INDC(NDS)-0833, 2021). A site's number counts its element's sites in the structure's order.", "Our tests had no ²H, and no ¹⁴N in a molecule. Where water or a CH₃, NH₃ or NH₄ group turns, a measured coupling is an average, and can be far smaller.", "The remaining notes are on the crystal's structure and ground state.", "In a crystal of molecules, the gap in r²SCAN+rVV10 was typically 35 to 45% narrower than by G₀W₀ in our tests."], "caution": "Some of these results are doubtful; see the notes after them.", "structure": {"cell": {"a": 9.402, "b": 15.494, "c": 7.883, "beta": 107.87}, "sites": [["C", "4a", 0, 0.0009, 0], ["C", "4a", 0.0037, 0.0896, 0.4935], ["C", "4a", 0.0606, 0.4943, 0.2], ["C", "4a", 0.2814, 0.4941, 0.095], ["C", "4a", 0.3407, 0.0819, 0.8049], ["C", "4a", 0.3467, 0.0079, 0.2987], ["C", "4a", 0.3903, 0.4571, 0.5494], ["C", "4a", 0.3949, 0.3652, 0.0371], ["C", "4a", 0.4481, 0.1285, 0.7574], ["C", "4a", 0.4577, 0.0475, 0.2458], ["H", "4a", 0.0835, 0.0397, 0.9661], ["H", "4a", 0.0901, 0.1236, 0.456], ["H", "4a", 0.1517, 0.2582, 0.7285], ["H", "4a", 0.1713, 0.3999, 0.6414], ["H", "4a", 0.1951, 0.259, 0.5463], ["H", "4a", 0.2029, 0.3745, 0.1192], ["H", "4a", 0.215, 0.2196, 0.2611], ["H", "4a", 0.2566, 0.1152, 0.8483], ["H", "4a", 0.267, 0.048, 0.337], ["H", "4a", 0.3692, 0.2298, 0.4094], ["H", "4a", 0.3868, 0.3873, 0.5544], ["H", "4a", 0.3868, 0.2956, 0.0359], ["H", "4a", 0.4493, 0.1986, 0.7601], ["H", "4a", 0.4663, 0.1171, 0.2401], ["O", "4a", 0.1535, 0.2926, 0.6258], ["O", "4a", 0.2651, 0.2126, 0.3889], ["N", "4a", 0.0566, 0.4084, 0.2059], ["N", "4a", 0.173, 0.467, 0.6466], ["N", "4a", 0.2877, 0.4071, 0.086], ["Cl", "4a", 0.0977, 0.2219, 0.975]], "relaxed_in": "r²SCAN+rVV10", "starting_structure": "a measured one from the Crystallography Open Database"}, "values": {"sites": {"C1": {"Vzz_1e21_V_per_m2": 4.16, "asymmetry": 0.05}, "C2": {"Vzz_1e21_V_per_m2": 2.44, "asymmetry": 0.19}, "C3": {"Vzz_1e21_V_per_m2": -2.4, "asymmetry": 0.34}, "C4": {"Vzz_1e21_V_per_m2": -2.5, "asymmetry": 0.5}, "C5": {"Vzz_1e21_V_per_m2": 2.66, "asymmetry": 0.06}, "C6": {"Vzz_1e21_V_per_m2": 3.81, "asymmetry": 0.05}, "C7": {"Vzz_1e21_V_per_m2": 2.22, "asymmetry": 0.61}, "C8": {"Vzz_1e21_V_per_m2": -3.56, "asymmetry": 0.65}, "C9": {"Vzz_1e21_V_per_m2": 3.09, "asymmetry": 0.74}, "C10": {"Vzz_1e21_V_per_m2": 2.28, "asymmetry": 0.4}, "H1": {"Vzz_1e21_V_per_m2": 2.8, "asymmetry": 0.02, "isotope": "2H", "quadrupole_coupling_size_MHz": 0.194, "highest_NQR_line_MHz": 0.146}, "H2": {"Vzz_1e21_V_per_m2": 2.78, "asymmetry": 0.08, "isotope": "2H", "quadrupole_coupling_size_MHz": 0.192, "highest_NQR_line_MHz": 0.148}, "H3": {"Vzz_1e21_V_per_m2": 3.79, "asymmetry": 0.11, "isotope": "2H", "quadrupole_coupling_size_MHz": 0.262, "highest_NQR_line_MHz": 0.203}, "H4": {"Vzz_1e21_V_per_m2": 2.3, "asymmetry": 0.28, "isotope": "2H", "quadrupole_coupling_size_MHz": 0.159, "highest_NQR_line_MHz": 0.13}, "H5": {"Vzz_1e21_V_per_m2": 3.23, "asymmetry": 0.12, "isotope": "2H", "quadrupole_coupling_size_MHz": 0.223, "highest_NQR_line_MHz": 0.174}, "H6": {"Vzz_1e21_V_per_m2": 2.4, "asymmetry": 0.15, "isotope": "2H", "quadrupole_coupling_size_MHz": 0.166, "highest_NQR_line_MHz": 0.13}, "H7": {"Vzz_1e21_V_per_m2": 3.62, "asymmetry": 0.13, "isotope": "2H", "quadrupole_coupling_size_MHz": 0.25, "highest_NQR_line_MHz": 0.196}, "H8": {"Vzz_1e21_V_per_m2": 2.76, "asymmetry": 0.08, "isotope": "2H", "quadrupole_coupling_size_MHz": 0.191, "highest_NQR_line_MHz": 0.147}, "H9": {"Vzz_1e21_V_per_m2": 2.84, "asymmetry": 0.03, "isotope": "2H", "quadrupole_coupling_size_MHz": 0.196, "highest_NQR_line_MHz": 0.149}, "H10": {"Vzz_1e21_V_per_m2": 3.59, "asymmetry": 0.13, "isotope": "2H", "quadrupole_coupling_size_MHz": 0.248, "highest_NQR_line_MHz": 0.194}, "H11": {"Vzz_1e21_V_per_m2": 2.82, "asymmetry": 0.07, "isotope": "2H", "quadrupole_coupling_size_MHz": 0.195, "highest_NQR_line_MHz": 0.149}, "H12": {"Vzz_1e21_V_per_m2": 2.79, "asymmetry": 0.07, "isotope": "2H", "quadrupole_coupling_size_MHz": 0.193, "highest_NQR_line_MHz": 0.148}, "H13": {"Vzz_1e21_V_per_m2": 2.82, "asymmetry": 0.07, "isotope": "2H", "quadrupole_coupling_size_MHz": 0.195, "highest_NQR_line_MHz": 0.149}, "H14": {"Vzz_1e21_V_per_m2": 2.84, "asymmetry": 0.08, "isotope": "2H", "quadrupole_coupling_size_MHz": 0.196, "highest_NQR_line_MHz": 0.151}, "O1": {"Vzz_1e21_V_per_m2": -13.5, "asymmetry": 0.85, "isotope": "17O", "quadrupole_coupling_size_MHz": 8.35, "highest_NQR_line_MHz": 2.26}, "O2": {"Vzz_1e21_V_per_m2": -14.0, "asymmetry": 0.79, "isotope": "17O", "quadrupole_coupling_size_MHz": 8.65, "highest_NQR_line_MHz": 2.37}, "N1": {"Vzz_1e21_V_per_m2": -8.33, "asymmetry": 0.02, "isotope": "14N", "quadrupole_coupling_size_MHz": 4.12, "highest_NQR_line_MHz": 3.11}, "N2": {"Vzz_1e21_V_per_m2": -6.53, "asymmetry": 0.72, "isotope": "14N", "quadrupole_coupling_size_MHz": 3.23, "highest_NQR_line_MHz": 3.0}, "N3": {"Vzz_1e21_V_per_m2": 3.6, "asymmetry": 0.49, "isotope": "14N", "quadrupole_coupling_size_MHz": 1.78, "highest_NQR_line_MHz": 1.55}, "Cl": {"Vzz_1e21_V_per_m2": -2.95, "asymmetry": 0.57, "Vzz_axis": "at 79° to the line to its nearest atom, an H", "isotope": "35Cl", "quadrupole_coupling_size_MHz": 5.83, "highest_NQR_line_MHz": 3.07}}}, "ground_state": {"method": "r²SCAN+rVV10", "program": "dft", "energy_above_hull_meV_per_atom": 156, "magnetic_order": "none"}, "notes_on_the_results": {"notes": ["By Löwdin's projections, Cl's p orbital along the axis of Vzz holds 1.94 electrons, and the two across it 1.87 each on average. These counts move charge from anions to cations, so they compare only between sites with like neighbours, and to about 0.03 electron. In our tests an imbalance of under 0.2 electron followed the gradient poorly.", "Where the asymmetry is near 1, Vzz's sign and axis say little.", "The remaining notes are on the crystal's structure and ground state.", "Its volume ends 7% smaller than in the measured structure from which it began. The calculation leaves out thermal and zero-point expansion."]}, "run_times": {"this_property": ["r²SCAN+rVV10 single point with electric field gradients (60 atoms, 80 k-points): 32 s on 16 vCPUs (AMD EPYC).", "r²SCAN+rVV10 single point (60 atoms, 80 k-points): 44 s on 16 vCPUs (AMD EPYC).", "Together these used 20 vCPU-minutes."]}}